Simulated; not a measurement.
{"formula": "Mn2Ga2Si", "space_group": "P-3m1", "property": "electric field gradients and quadrupole couplings", "method": {"name": "r²SCAN", "program": "dft", "known_error": "In our tests on 74 crystals, none a known magnet or with a U, 83 quadrupole couplings lay typically 10% from the measured ones, but small ones can be far off, and in four salts with nearly degenerate d orbitals Fe's Mössbauer splittings were mostly 1.6 to 3 times too large."}, "notes": ["The gradients are for atoms at rest. Vzz is the tensor's principal value of largest size. A coupling is the size of eQVzz/h, for the isotope's tabulated quadrupole moment Q (Stone, IAEA, INDC(NDS)-0833, 2021).", "The gradients are those of the magnetic state, whose order, uneven filling of the orbitals or slight distortion can give a site a gradient or an asymmetry that the structure's symmetry forbids. Where it makes a site's atoms differ, the largest is given. An NQR line leaves out the hyperfine field of that order, which would split it.", "The remaining notes are on the crystal's structure and ground state.", "r²SCAN can give a metal moments that are too large, or that the real one lacks, and can choose the wrong order."], "caution": "Some of these results are doubtful; see the notes after them.", "values": {"sites": {"Mn": {"Vzz_1e21_V_per_m2": 1.16, "asymmetry": 0.0, "isotope": "55Mn", "quadrupole_coupling_size_MHz": 9.29, "highest_NQR_line_MHz": 2.79}, "Ga": {"Vzz_1e21_V_per_m2": -8.11, "asymmetry": 0.0, "Vzz_axis": "along c (towards a neighbouring Mn)", "isotope": "69Ga", "quadrupole_coupling_size_MHz": 33.5, "highest_NQR_line_MHz": 16.8}, "Si": {"Vzz_1e21_V_per_m2": 8.3, "asymmetry": 0.0}}}, "structure": {"cell": {"a": 4.054, "c": 5.07}, "sites": [["Mn", "2d", "1/3", "2/3", 0.1148], ["Ga", "2d", "1/3", "2/3", 0.6197], ["Si", "1a", 0, 0, 0]], "relaxed_in": "r²SCAN", "starting_structure": "a guess, made by putting other elements into a known structure and scaling its cell"}, "ground_state": {"method": "r²SCAN", "program": "dft", "energy_above_hull_meV_per_atom": 112, "magnetic_order": "ferromagnetic", "kind_of_order_is_decided_in_this_method": false}, "notes_on_the_results": {"notes": ["By Löwdin's projections, Ga's p orbital along the axis of Vzz holds 0.89 electrons, and the two across it 0.71 each on average. These counts move charge from anions to cations, so they compare only between sites with like neighbours, and to about 0.03 electron. In our tests an imbalance of under 0.2 electron followed the gradient poorly.", "At Mn and Si, a coarser mesh of k-points may change the gradient by up to a quarter, or by 0.04 × 10²¹ V/m² where it is small.", "The remaining notes are on the crystal's structure and ground state.", "The magnetic order is undecided, since the lowest states are too close to rank with confidence."]}, "run_times": {"this_property": ["r²SCAN single point with electric field gradients, 2 runs (5 atoms, spin-polarised): 15 s (3,159 k-points) and 33 s (6,174 k-points) on 16 vCPUs (AMD EPYC).", "r²SCAN single point (5 atoms, 1,152 k-points, spin-polarised): 30 s on 4 vCPUs (AMD EPYC).", "Together these used 15 vCPU-minutes."]}}